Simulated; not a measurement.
{"formula": "Ta14Al", "space_group": "P4_2/mnm", "property": "electric field gradients and quadrupole couplings", "method": {"name": "r²SCAN", "program": "dft", "known_error": "In our tests on 74 crystals, 83 quadrupole couplings of various elements lay typically 10% from the measured ones, and within 25% four times in five, though small ones can be far off."}, "notes": ["The gradients are for atoms at rest. Vzz is the tensor's principal value of largest size. A coupling is the size of eQVzz/h, for the isotope's tabulated quadrupole moment Q (Stone, IAEA, INDC(NDS)-0833, 2021). A site's number counts its element's sites in the structure's order.", "Spin–orbit coupling is left out, which can move the gradients at and beside Ta. In our tests it moved some heavy elements' by next to nothing, and Bi's in Bi₂Se₃ by over half."], "caution": "Some of these results are doubtful; see the notes after them.", "structure": {"cell": {"a": 10.216, "c": 5.225}, "sites": [["Ta", "4f", 0.3939, 0.3939, 0], ["Ta", "8i", 0.0669, 0.7422, 0], ["Ta", "8i", 0.1288, 0.4652, 0], ["Ta", "8j", 0.1844, 0.1844, 0.2507], ["Al", "2a", 0, 0, 0]], "relaxed_in": "r²SCAN", "starting_structure": "a calculated one from the Open Quantum Materials Database"}, "values": {"sites": {"Ta1": {"Vzz_1e21_V_per_m2": 8.18, "asymmetry": 0.54, "isotope": "181Ta", "quadrupole_coupling_size_MHz": 627, "highest_NQR_line_MHz": 130}, "Ta2": {"Vzz_1e21_V_per_m2": 8.22, "asymmetry": 0.22, "isotope": "181Ta", "quadrupole_coupling_size_MHz": 630, "highest_NQR_line_MHz": 134}, "Ta3": {"Vzz_1e21_V_per_m2": 13.2, "asymmetry": 0.62, "isotope": "181Ta", "quadrupole_coupling_size_MHz": 1009, "highest_NQR_line_MHz": 207}, "Ta4": {"Vzz_1e21_V_per_m2": 25.4, "asymmetry": 0.59, "isotope": "181Ta", "quadrupole_coupling_size_MHz": 1945, "highest_NQR_line_MHz": 402}, "Al": {"Vzz_1e21_V_per_m2": 1.31, "asymmetry": 0.85, "Vzz_axis": "along c", "isotope": "27Al", "quadrupole_coupling_size_MHz": 4.64, "highest_NQR_line_MHz": 1.26}}}, "ground_state": {"method": "r²SCAN", "program": "dft", "energy_above_hull_meV_per_atom": 31, "magnetic_order": "none"}, "notes_on_the_results": {"notes": ["By Löwdin's projections, Al's p orbital along the axis of Vzz holds 0.89 electrons, and the two across it 0.87 each on average. These counts move charge from anions to cations, so they compare only between sites with like neighbours, and to about 0.03 electron. In our tests an imbalance of under 0.2 electron followed the gradient poorly.", "At Ta1, Ta2, Ta3 and Ta4, a coarser mesh of k-points may change the gradient by up to a quarter, or by 0.04 × 10²¹ V/m² where it is small.", "Where the asymmetry is near 1, Vzz's sign and axis say little."]}, "run_times": {"this_property": ["r²SCAN single point with electric field gradients, 2 runs (30 atoms): 18 s (180 k-points) and 18 s (90 k-points) on 16 vCPUs (Intel Xeon).", "r²SCAN single point (30 atoms, 160 k-points): 56 s on 16 vCPUs (Intel Xeon).", "Together these used 25 vCPU-minutes."]}}